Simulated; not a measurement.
{"formula": "Ca8Mg2Zn", "space_group": "C2/m", "property": "electric field gradients and quadrupole couplings", "method": {"name": "r²SCAN", "program": "dft", "known_error": "In our tests on 74 crystals, 83 quadrupole couplings of various elements lay typically 10% from the measured ones, and within 25% four times in five, though small ones can be far off."}, "notes": ["The gradients are for atoms at rest. Vzz is the tensor's principal value of largest size. A coupling is the size of eQVzz/h, for the isotope's tabulated quadrupole moment Q (Stone, IAEA, INDC(NDS)-0833, 2021). A site's number counts its element's sites in the structure's order."], "caution": "Some of these results are doubtful; see the notes after them.", "structure": {"cell": {"a": 19.172, "b": 5.725, "c": 7.462, "beta": 108.29}, "sites": [["Ca", "4i", 0.0947, 0, 0.4301], ["Ca", "4i", 0.1513, 0, 0.955], ["Ca", "4i", 0.2978, 0, 0.7168], ["Ca", "4i", 0.4824, 0, 0.2179], ["Mg", "4i", 0.3186, 0, 0.2887], ["Zn", "2a", 0, 0, 0]], "relaxed_in": "r²SCAN", "starting_structure": "a calculated one from the Alexandria database"}, "values": {"sites": {"Ca1": {"Vzz_1e21_V_per_m2": -1.46, "asymmetry": 0.4, "isotope": "43Ca", "quadrupole_coupling_size_MHz": 1.44, "highest_NQR_line_MHz": 0.303}, "Ca2": {"Vzz_1e21_V_per_m2": -1.0, "asymmetry": 0.23, "isotope": "43Ca", "quadrupole_coupling_size_MHz": 0.991, "highest_NQR_line_MHz": 0.211}, "Ca3": {"Vzz_1e21_V_per_m2": -0.14, "asymmetry": 0.48, "isotope": "43Ca", "quadrupole_coupling_size_MHz": 0.139, "highest_NQR_line_MHz": 0.029}, "Ca4": {"Vzz_1e21_V_per_m2": -0.73, "asymmetry": 0.86, "isotope": "43Ca", "quadrupole_coupling_size_MHz": 0.723, "highest_NQR_line_MHz": 0.143}, "Mg": {"Vzz_1e21_V_per_m2": -0.48, "asymmetry": 0.69, "isotope": "25Mg", "quadrupole_coupling_size_MHz": 2.3, "highest_NQR_line_MHz": 0.641}, "Zn": {"Vzz_1e21_V_per_m2": 3.26, "asymmetry": 0.73, "Vzz_axis": "along a (towards a neighbouring Ca)", "isotope": "67Zn", "quadrupole_coupling_size_MHz": 9.62, "highest_NQR_line_MHz": 2.66}}}, "ground_state": {"method": "r²SCAN", "program": "dft", "energy_above_hull_meV_per_atom": 42, "magnetic_order": "none"}, "notes_on_the_results": {"notes": ["At Ca1, Ca2, Ca3, Ca4 and Mg, a coarser mesh of k-points may change the gradient by up to a quarter, or by 0.04 × 10²¹ V/m² where it is small.", "Where the asymmetry is near 1, Vzz's sign and axis say little."]}, "run_times": {"this_property": ["r²SCAN single point with electric field gradients, 2 runs (11 atoms): 12 s (243 k-points) and 20 s (540 k-points) on 16 vCPUs (AMD EPYC)."]}}